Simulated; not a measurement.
{"formula": "Sc8C4O", "space_group": "R-3m", "property": "relaxed structure and formation energy", "method": {"name": "r²SCAN", "program": "dft", "known_error": "On alloys and other crystals with few anions or none in our tests, it missed measured formation enthalpies by 0.05 eV per atom and volumes by 1.5% on average. Its competing phases and elements may have used any of our builds. Put on one zero, their energies agreed within 0.13 meV per atom in nine of ten, but about one magnetic run in fifty ended in another state."}, "notes": ["A learned potential took the relaxation's first steps, and DFT finished it. No distortion of lower symmetry was looked for, except any that an order of spins or orbitals brings, so the crystal may be unstable against one.", "The hull is built from a list of measured and predicted phases of these elements, in the same method. Most of those were relaxed by a learned potential and then loosely by DFT, which in a few left the potential's cell as it was.", "In our tests the cohesive energies of 22 transition metals missed by 0.4 eV per atom on average, and a compound carries its elements' errors in proportion.", "The states at the Fermi level are averaged over about 0.1 eV.", "A label such as Sc1 counts that element's sites, in the structure's order.", "The formation energy is relative to hcp Sc (ferromagnetic in r²SCAN, unlike the real metal; the moments lower that metal by about 40 meV per Sc atom), graphite and O₂ molecules.", "Our list of phases has no other structure of this formula, so none was compared."], "structure": {"cell": {"a": 6.625, "c": 16.098}, "sites": [["Sc", "6c", 0, 0, 0.2577], ["Sc", "18h", 0.1632, 0.8368, 0.5891], ["C", "3a", 0, 0, 0], ["C", "9e", 0.5, 0, 0], ["O", "3b", 0, 0, 0.5]], "relaxed_in": "r²SCAN", "before_relaxation": {"source": "a calculated one from the Alexandria database", "space_group": "R-3m", "cell": {"a": 6.633, "c": 16.181}, "sites": [["Sc", "6c", 0, 0, 0.258], ["Sc", "18h", 0.1632, 0.8368, 0.5894], ["C", "3a", 0, 0, 0], ["C", "9e", 0.5, 0, 0], ["O", "3b", 0, 0, 0.5]]}}, "values": {"formation_energy_eV_per_atom": -1.037, "energy_above_hull_meV_per_atom": 24, "cohesive_energy_eV_per_atom": 6.08, "band_gap_eV": 0.0, "states_at_fermi_level_per_eV_per_atom": 0.3, "unenhanced_sommerfeld_coefficient_mJ_per_K2_per_mol_of_atoms": 0.71, "density_g_per_cm3": 3.45, "volume_Å3_per_atom": 15.69, "magnetic_order": "none", "dimensions_of_bonding": 3, "is_polar": false, "nearest_neighbours_Å": {"Sc–C": 2.27, "Sc–O": 2.36}, "neighbours": {"Sc1": "3 C at 2.27 Å and 12 Sc (3 at 3.10, 6 at 3.31 and 3 at 3.50 Å)", "Sc2": "3 C (2 at 2.27 and 1 at 2.32 Å), 1 O at 2.36 Å and 12 Sc at 3.10 to 3.50 Å", "C1": "6 Sc at 2.32 Å", "C2": "6 Sc at 2.27 Å", "O": "6 Sc at 2.36 Å"}, "lowest_mixture_of_other_formulas": [{"formula": "Sc2C", "space_group": "R-3m", "share_of_atoms": 0.692, "formation_energy_eV_per_atom": -0.579, "structure_is_by_analogy": true}, {"formula": "Sc2CO", "space_group": "I4_1/amd", "share_of_atoms": 0.308, "formation_energy_eV_per_atom": -2.146, "structure_is_from": "our own calculations"}], "energy_above_that_mixture_meV_per_atom": 24}, "notes_on_the_results": {"notes": ["Through its 3 C, Sc1 shares edges with 3 Sc, and corners with 9 Sc (Sc–C–Sc 94 to 180°). Through its 3 C and 1 O, Sc2 shares edges with 5 Sc, and corners with 10 Sc (Sc–C/O–Sc 93 to 180°).", "The relaxed crystal is itself among the listed phases, one from Alexandria.", "No lower state came from starting with parallel spins."]}, "run_times": {"relaxation_and_ground_state": ["The learned potential PET-MAD, first guess at the structure, which DFT may not use (13 atoms): 14 s on 4 vCPUs (AMD EPYC).", "r²SCAN single point, 5 runs (13 atoms): from 8 s (196 k-points, light settings) to 22 s (196 k-points, spin-polarised, light settings) on 4 vCPUs (AMD EPYC), summing to 76 s.", "r²SCAN relaxation (13 atoms, 6×6×6 k-mesh, 5 steps): 9 s on 16 vCPUs (AMD EPYC).", "r²SCAN single point with band energies, 2 runs (13 atoms, 6×6×6 k-mesh): 10 s (bands at 111 k-points) and 16 s (bands at 417 k-points) on 16 vCPUs (AMD EPYC).", "r²SCAN single point with band energies (13 atoms, 6×6×6 k-mesh, bands at 11 k-points): 12 s on 4 vCPUs (AMD EPYC).", "Together these used 16 vCPU-minutes."]}}